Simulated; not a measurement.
{"formula": "Y6GaSe5", "space_group": "C2/m", "property": "Bader charges", "method": {"name": "r²SCAN, with Bader's analysis of the density", "program": "our DFT code", "known_error": "In our tests on over 100 crystals, our DFT code's and VASP's mean charges of an element differed by 0.01 e in the median, and by about 0.3 e at most, in perchlorates, where our DFT code's match a calculation with all the electrons."}, "notes": ["A Bader charge is not an oxidation state: in a salt it's usually smaller, and in an alloy it also counts how the atoms share the space.", "Our own script averages the atoms' charges, and gives any maximum of the density on a bond between two like atoms of a non-metal or metalloid to those atoms.", "Electrons between the atoms, as in an electride, count as an atom's unless the density has a maximum there."], "structure": {"cell": {"a": 7.109, "b": 12.307, "c": 7.104, "beta": 109.43}, "sites": [["Y", "4i", 0.241, 0, 0.7565], ["Y", "8j", 0.2418, 0.1612, 0.2423], ["Ga", "2a", 0, 0, 0], ["Se", "2d", 0, 0.5, 0.5], ["Se", "4g", 0, 0.3339, 0], ["Se", "4h", 0, 0.1705, 0.5]], "relaxed_in": "r²SCAN", "starting_structure": "a calculated one from the Alexandria database"}, "values": {"mean_charges_e": {"Y": 1.71, "Ga": -2.29, "Se": -1.59}, "mean_basin_volumes_Å3": {"Y": 16.3, "Ga": 34.0, "Se": 32.2}}, "ground_state": {"method": "r²SCAN", "program": "our DFT code", "energy_above_hull_meV_per_atom": 0, "magnetic_order": "none"}, "run_times": {"this_property": ["Our DFT code, r²SCAN single point with Bader charges (12 atoms, 288 k-points): 27 s on 16 vCPUs (AMD EPYC)."]}}